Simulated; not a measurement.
{"formula": "Sr2CeS4", "space_group": "Pbam", "property": "electric field gradients and quadrupole couplings", "method": {"name": "r²SCAN+rVV10", "program": "dft", "known_error": "In our tests on 74 crystals, 83 quadrupole couplings of various elements lay typically 10% from the measured ones, and within 25% four times in five, though small ones can be far off."}, "notes": ["The gradients are for atoms at rest. Vzz is the tensor's principal value of largest size. A coupling is the size of eQVzz/h, for the isotope's tabulated quadrupole moment Q (Stone, IAEA, INDC(NDS)-0833, 2021). A site's number counts its element's sites in the structure's order.", "Spin–orbit coupling is left out, which can move the gradients at and beside Ce. In our tests it moved some heavy elements' by next to nothing, and Bi's in Bi₂Se₃ by over half.", "The remaining notes are on the crystal's structure and ground state.", "r²SCAN leaves the 4f electron of trivalent Ce at the Fermi level, which can make an insulator a metal. A partly filled 4f shell has several states in r²SCAN, and a calculation can end in one that is up to 0.1 eV per atom above the lowest.", "The gap in r²SCAN+rVV10 is typically 20 to 30% too narrow, by our tests."], "caution": "Some of these results are doubtful; see the notes after them.", "values": {"sites": {"Sr": {"Vzz_1e21_V_per_m2": 3.5, "asymmetry": 0.84, "isotope": "87Sr", "quadrupole_coupling_size_MHz": 25.8, "highest_NQR_line_MHz": 4.04}, "Ce": {"Vzz_1e21_V_per_m2": 11.2, "asymmetry": 0.67}, "S1": {"Vzz_1e21_V_per_m2": 0.56, "asymmetry": 0.62, "Vzz_axis": "at 65° to its shortest bond (to Ce)", "isotope": "33S", "quadrupole_coupling_size_MHz": 0.947, "highest_NQR_line_MHz": 0.503}, "S2": {"Vzz_1e21_V_per_m2": -0.46, "asymmetry": 0.9, "Vzz_axis": "at 20° to its shortest bond (to Ce)", "isotope": "33S", "quadrupole_coupling_size_MHz": 0.77, "highest_NQR_line_MHz": 0.434}}}, "structure": {"cell": {"a": 7.352, "b": 11.97, "c": 4.243}, "sites": [["Sr", "4g", 0.0842, 0.3166, 0], ["Ce", "2b", 0, 0, 0.5], ["S", "4g", 0.2316, 0.0482, 0], ["S", "4h", 0.1358, 0.7937, 0.5]], "relaxed_in": "r²SCAN+rVV10", "starting_structure": "a calculated one from the Alexandria database"}, "ground_state": {"method": "r²SCAN+rVV10", "program": "dft", "energy_above_hull_meV_per_atom": 22, "magnetic_order": "none"}, "notes_on_the_results": {"notes": ["By Löwdin's projections, S1's p orbital along the axis of Vzz holds 1.58 electrons, and the two across it 1.55 each on average; S2's p orbital along the axis of Vzz holds 1.53 electrons, and the two across it 1.59 each on average. These counts move charge from anions to cations, so they compare only between sites with like neighbours, and to about 0.03 electron. In our tests an imbalance of under 0.2 electron followed the gradient poorly.", "Where the asymmetry is near 1, Vzz's sign and axis say little.", "The remaining notes are on the crystal's structure and ground state.", "Its Ce comes out tetravalent, with no moment, which is doubtful in a compound without N, O, F or Cl: in our tests Ce was trivalent in all 30 such compounds that had a gap and a measured structure, though most of their formulas ask for that. So the real crystal, if it exists, may have moments on Ce, and then a narrower gap or none, whatever the method's usual error."]}, "run_times": {"this_property": ["r²SCAN+rVV10 single point with electric field gradients (14 atoms, 120 k-points): 67 s on 4 vCPUs (Intel Xeon).", "r²SCAN+rVV10 single point (14 atoms, 120 k-points): 66 s on 4 vCPUs (Intel Xeon).", "Together these used 8.9 vCPU-minutes."]}}